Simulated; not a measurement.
{"formula": "Er3Al5O12", "space_group": "Ia-3d", "property": "band gap", "method": {"name": "HSE06, without phonons or spin–orbit coupling", "program": "our DFT code", "known_error": "In our tests on 19 crystals other than halides to which it gave over 6 eV, HSE06 missed the measured gap, mostly an edge of absorption, by 0.65 eV on average, and was usually too narrow."}, "notes": ["Real 4f levels can lie within the gap, and absorb light below it.", "The remaining notes are on the crystal's structure and ground state.", "Er is calculated as trivalent, with its 4f electrons held in the core, so their moment and levels are left out. Its PAW file is pslibrary's, regenerated with an added f projector that was set by agreement with VASP."], "structure": {"cell": {"a": 11.932}, "sites": [["Er", "24c", 0.125, 0, 0.25], ["Al", "16a", 0, 0, 0], ["Al", "24d", 0.375, 0, 0.25], ["O", "96h", 0.0301, 0.0517, 0.6493]], "relaxed_in": "r²SCAN", "starting_structure": "a measured one from the Crystallography Open Database"}, "values": {"band_gap_eV": 6.45, "gap_type": "direct", "valence_top_at": "Γ", "conduction_bottom_at": "Γ", "least_direct_gap_eV": 6.45}, "ground_state": {"method": "r²SCAN", "program": "our DFT code", "energy_above_hull_meV_per_atom": 0, "band_gap_eV": 5.33, "magnetic_order_without_4f_moments": "none"}, "run_times": {"this_property": ["Our DFT code, HSE06 single point with band energies (80 atoms, 2×2×2 k-mesh, bands at 1 k-point): 3.1 min on 32 vCPUs (AMD EPYC)."]}}